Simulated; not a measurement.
{"material": "amorphous Be₀.₇Ta₀.₃O₀.₈₈N₀.₃₈ on 4H-SiC", "family": "amorphous insulators on GaN and silicon carbide", "design": {"channel": "4H-SiC", "host": "Be", "guest": "Ta", "share": 0.3, "nitrogen": 0.3}, "what": "one periodic stack of amorphous Be₀.₇Ta₀.₃O₀.₈₈N₀.₃₈ and 4H-SiC(0001), with two interfaces", "formula": "Be38Ta16C120H24N24O54Si120", "method": "Quenched from the melt with the learned potential PET-MAD, and partly relaxed in r²SCAN with the channel's inner planes held. The barriers use this stack's line-up, HSE06 edges for the channel, and dielectric-dependent PBE0 edges for the vibrating glass. The channel is two mirrored halves, whose backs are capped with hydrogen and face each other across a gap.", "check_against_measurements": {"summary": "Barriers for holes were compared with 18 photoemission values from three groups, mostly of simple oxides on GaN. A change of insulator within one group's values was 0.63 eV off, against 1.03 eV for predicting no change, but among the metal oxides alone it was hardly better than predicting no change. Barriers for electrons failed the same check (1.6 eV off, no better than no change), and oxynitrides, the interface's own dipole and the other properties are unchecked.", "properties": {"barrier for holes": {"bar": "missed, with an error in a change of 0.63 eV, where 0.5 was allowed and predicting no change gives 1.03", "least_change_taken_as_resolved": "0.65 eV"}}, "failed": {"barrier for electrons": "an error in a change of 1.63 eV, against a bar of 0.50 and 1.60 for predicting no change"}}, "known_limit": "Against 12 measured cases on GaN and SiC, ten of this method's conduction edges were within about 0.8 eV, as often high as low. MgO's was about 3 eV too low, and that of an oxide of Al and Ti 1.5 eV too high. So a change in the barrier for electrons between insulators was no better than predicting none.", "caveats": ["By our own rule, a cell is partly crystallised if its cations' strongest Bragg peak is over half a perfect crystal's. Glassy ones have 0.15 to 0.4 of it, and some lie between.", "The hybrid's gaps of these glasses can miss those of real films by about 2 eV either way. Silica's is 9.9 eV against a measured 8.9 (Afanas'ev and Stesmans, 2000), and MgO's barriers on GaN are 2.3 eV for holes and 0.1 for electrons, against a measured 1.2 and 2.8 (Supardan and colleagues, 2019)."], "quench_ps": 13.8, "partly_crystallised": false, "strongest_bragg_peak_of_the_cations": 0.21, "barriers_ev": {"electrons": 0.24, "holes": 1.328}, "r2scan_gap_at_one_k_point_ev": 2.272, "largest_force_left_ev_angstrom": 0.086, "structure_from_learned_potential": {"lattice_angstrom": [[9.228, 5.328, 0.0], [-9.228, 5.328, 0.0], [0.0, 0.0, 44.27]], "sites_fractional": [["Si", 0.0009, 0.5042, 0.6168], ["Si", 0.1675, 0.8369, 0.6221], ["Si", 0.9966, 0.994, 0.6183], ["Si", 0.1648, 0.3315, 0.6209], ["Si", 0.3349, 0.6687, 0.6208], ["Si", 0.3311, 0.1669, 0.6223], ["Si", 0.5038, 0.5012, 0.621], ["Si", 0.6643, 0.8336, 0.6188], ["Si", 0.5038, 0.0045, 0.6193], ["Si", 0.6733, 0.335, 0.6196], ["Si", 0.8312, 0.6667, 0.6148], ["Si", 0.8382, 0.1679, 0.6177], ["C", 0.1694, 0.6712, 0.6061], ["C", 0.3336, 0.0023, 0.6065], ["C", 0.1646, 0.1656, 0.6061], ["C", 0.3337, 0.4991, 0.6071], ["C", 0.4991, 0.8345, 0.6053], ["C", 0.5018, 0.3325, 0.6071], ["C", 0.663, 0.6675, 0.6037], ["C", 0.8324, 0.9991, 0.6049], ["C", 0.6711, 0.1693, 0.6047], ["C", 0.8333, 0.4999, 0.6027], ["C", 0.0027, 0.8331, 0.6039], ["C", 0.0038, 0.3366, 0.6045], ["Si", 0.1675, 0.6683, 0.5627], ["Si", 0.3328, 0.0004, 0.5632], ["Si", 0.1666, 0.1666, 0.5629], ["Si", 0.3333, 0.4997, 0.5632], ["Si", 0.4995, 0.8332, 0.5625], ["Si", 0.5001, 0.3329, 0.5632], ["Si", 0.665, 0.6664, 0.5617], ["Si", 0.833, 0.9996, 0.562], ["Si", 0.6672, 0.1674, 0.5621], ["Si", 0.8329, 0.4993, 0.5611], ["Si", 0.0016, 0.8338, 0.5618], ["Si", 0.0012, 0.334, 0.5619], ["C", 0.1667, 0.5, 0.5481], ["C", 0.3333, 0.8333, 0.5481], ["C", 0.1667, 1.0, 0.5481], ["C", 0.3333, 0.3333, 0.5481], ["C", 0.5, 0.6667, 0.5481], ["C", 0.5, 0.1667, 0.5481], ["C", 0.6667, 0.5, 0.5481], ["C", 0.8333, 0.8333, 0.5481], ["C", 0.6667, 1.0, 0.5481], ["C", 0.8333, 0.3333, 0.5481], ["C", 0.0, 0.6667, 0.5481], ["C", 0.0, 0.1667, 0.5481], ["Si", 0.1667, 0.5, 0.5053], ["Si", 0.3333, 0.8333, 0.5053], ["Si", 0.1667, 1.0, 0.5053], ["Si", 0.3333, 0.3333, 0.5053], ["Si", 0.5, 0.6667, 0.5053], ["Si", 0.5, 0.1667, 0.5053], ["Si", 0.6667, 0.5, 0.5053], ["Si", 0.8333, 0.8333, 0.5053], ["Si", 0.6667, 1.0, 0.5053], ["Si", 0.8333, 0.3333, 0.5053], ["Si", 0.0, 0.6667, 0.5053], ["Si", 0.0, 0.1667, 0.5053], ["C", 0.1667, 0.6667, 0.491], ["C", 0.3333, 0.0, 0.491], ["C", 0.1667, 0.1667, 0.491], ["C", 0.3333, 0.5, 0.491], ["C", 0.5, 0.8333, 0.491], ["C", 0.5, 0.3333, 0.491], ["C", 0.6667, 0.6667, 0.491], ["C", 0.8333, 0.0, 0.491], ["C", 0.6667, 0.1667, 0.491], ["C", 0.8333, 0.5, 0.491], ["C", 0.0, 0.8333, 0.491], ["C", 0.0, 0.3333, 0.491], ["Si", 0.1667, 0.6667, 0.4484], ["Si", 0.3333, 0.0, 0.4484], ["Si", 0.1667, 0.1667, 0.4484], ["Si", 0.3333, 0.5, 0.4484], ["Si", 0.5, 0.8333, 0.4484], ["Si", 0.5, 0.3333, 0.4484], ["Si", 0.6667, 0.6667, 0.4484], ["Si", 0.8333, 0.0, 0.4484], ["Si", 0.6667, 0.1667, 0.4484], ["Si", 0.8333, 0.5, 0.4484], ["Si", 0.0, 0.8333, 0.4484], ["Si", 0.0, 0.3333, 0.4484], ["C", 1.0, 0.5, 0.4343], ["C", 0.1667, 0.8333, 0.4343], ["C", 0.0, 0.0, 0.4343], ["C", 0.1667, 0.3333, 0.4343], ["C", 0.3333, 0.6667, 0.4343], ["C", 0.3333, 0.1667, 0.4343], ["C", 0.5, 0.5, 0.4343], ["C", 0.6667, 0.8333, 0.4343], ["C", 0.5, 1.0, 0.4343], ["C", 0.6667, 0.3333, 0.4343], ["C", 0.8333, 0.6667, 0.4343], ["C", 0.8333, 0.1667, 0.4343], ["Si", 1.0, 0.5, 0.3915], ["Si", 0.1667, 0.8333, 0.3915], ["Si", 0.0, 0.0, 0.3915], ["Si", 0.1667, 0.3333, 0.3915], ["Si", 0.3333, 0.6667, 0.3915], ["Si", 0.3333, 0.1667, 0.3915], ["Si", 0.5, 0.5, 0.3915], ["Si", 0.6667, 0.8333, 0.3915], ["Si", 0.5, 1.0, 0.3915], ["Si", 0.6667, 0.3333, 0.3915], ["Si", 0.8333, 0.6667, 0.3915], ["Si", 0.8333, 0.1667, 0.3915], ["C", 0.1667, 0.6667, 0.3773], ["C", 0.3333, 0.0, 0.3773], ["C", 0.1667, 0.1667, 0.3773], ["C", 0.3333, 0.5, 0.3773], ["C", 0.5, 0.8333, 0.3773], ["C", 0.5, 0.3333, 0.3773], ["C", 0.6667, 0.6667, 0.3773], ["C", 0.8333, 0.0, 0.3773], ["C", 0.6667, 0.1667, 0.3773], ["C", 0.8333, 0.5, 0.3773], ["C", 0.0, 0.8333, 0.3773], ["C", 0.0, 0.3333, 0.3773], ["H", 0.1667, 0.6667, 0.3531], ["H", 0.3333, 0.0, 0.3531], ["H", 0.1667, 0.1667, 0.3531], ["H", 0.3333, 0.5, 0.3531], ["H", 0.5, 0.8333, 0.3531], ["H", 0.5, 0.3333, 0.3531], ["H", 0.6667, 0.6667, 0.3531], ["H", 0.8333, 0.0, 0.3531], ["H", 0.6667, 0.1667, 0.3531], ["H", 0.8333, 0.5, 0.3531], ["H", 0.0, 0.8333, 0.3531], ["H", 0.0, 0.3333, 0.3531], ["Si", 0.0, 0.5028, 0.0025], ["Si", 0.1704, 0.838, 0.0018], ["Si", 0.0084, 0.0058, 0.9963], ["Si", 0.1637, 0.3401, 0.9999], ["Si", 0.3301, 0.6748, 0.9995], ["Si", 0.3376, 0.173, 0.0017], ["Si", 0.4912, 0.4988, 0.0007], ["Si", 0.6652, 0.8371, 0.9996], ["Si", 0.5047, 0.0069, 0.9989], ["Si", 0.6678, 0.3456, 0.9989], ["Si", 0.8414, 0.6746, 0.0011], ["Si", 0.8353, 0.1703, 0.0006], ["C", 0.166, 0.6707, 0.0157], ["C", 0.3372, 0.0048, 0.0143], ["C", 0.168, 0.1726, 0.013], ["C", 0.33, 0.507, 0.014], ["C", 0.5002, 0.8377, 0.0139], ["C", 0.5007, 0.3383, 0.0155], ["C", 0.6662, 0.6684, 0.0123], ["C", 0.8371, 0.0013, 0.0126], ["C", 0.6682, 0.1743, 0.0131], ["C", 0.8347, 0.5053, 0.0149], ["C", 0.0047, 0.8413, 0.0145], ["C", 0.9986, 0.3353, 0.0156], ["Si", 0.1667, 0.6673, 0.0576], ["Si", 0.3345, 0.0008, 0.057], ["Si", 0.1661, 0.1674, 0.0564], ["Si", 0.3324, 0.5012, 0.0568], ["Si", 0.5, 0.8342, 0.0566], ["Si", 0.5003, 0.334, 0.0574], ["Si", 0.6665, 0.6669, 0.0563], ["Si", 0.8346, 0.0001, 0.0561], ["Si", 0.6666, 0.1681, 0.0563], ["Si", 0.8332, 0.5005, 0.0572], ["Si", 0.0008, 0.8352, 0.057], ["Si", 0.9997, 0.3333, 0.0575], ["C", 0.1667, 0.5, 0.071], ["C", 0.3333, 0.8333, 0.071], ["C", 0.1667, 1.0, 0.071], ["C", 0.3333, 0.3333, 0.071], ["C", 0.5, 0.6667, 0.071], ["C", 0.5, 0.1667, 0.071], ["C", 0.6667, 0.5, 0.071], ["C", 0.8333, 0.8333, 0.071], ["C", 0.6667, 1.0, 0.071], ["C", 0.8333, 0.3333, 0.071], ["C", 0.0, 0.6667, 0.071], ["C", 0.0, 0.1667, 0.071], ["Si", 0.1667, 0.5, 0.1138], ["Si", 0.3333, 0.8333, 0.1138], ["Si", 0.1667, 1.0, 0.1138], ["Si", 0.3333, 0.3333, 0.1138], ["Si", 0.5, 0.6667, 0.1138], ["Si", 0.5, 0.1667, 0.1138], ["Si", 0.6667, 0.5, 0.1138], ["Si", 0.8333, 0.8333, 0.1138], ["Si", 0.6667, 1.0, 0.1138], ["Si", 0.8333, 0.3333, 0.1138], ["Si", 0.0, 0.6667, 0.1138], ["Si", 0.0, 0.1667, 0.1138], ["C", 0.1667, 0.6667, 0.128], ["C", 0.3333, 0.0, 0.128], ["C", 0.1667, 0.1667, 0.128], ["C", 0.3333, 0.5, 0.128], ["C", 0.5, 0.8333, 0.128], ["C", 0.5, 0.3333, 0.128], ["C", 0.6667, 0.6667, 0.128], ["C", 0.8333, 0.0, 0.128], ["C", 0.6667, 0.1667, 0.128], ["C", 0.8333, 0.5, 0.128], ["C", 0.0, 0.8333, 0.128], ["C", 0.0, 0.3333, 0.128], ["Si", 0.1667, 0.6667, 0.1706], ["Si", 0.3333, 0.0, 0.1706], ["Si", 0.1667, 0.1667, 0.1706], ["Si", 0.3333, 0.5, 0.1706], ["Si", 0.5, 0.8333, 0.1706], ["Si", 0.5, 0.3333, 0.1706], ["Si", 0.6667, 0.6667, 0.1706], ["Si", 0.8333, 0.0, 0.1706], ["Si", 0.6667, 0.1667, 0.1706], ["Si", 0.8333, 0.5, 0.1706], ["Si", 0.0, 0.8333, 0.1706], ["Si", 0.0, 0.3333, 0.1706], ["C", 1.0, 0.5, 0.1847], ["C", 0.1667, 0.8333, 0.1847], ["C", 0.0, 0.0, 0.1847], ["C", 0.1667, 0.3333, 0.1847], ["C", 0.3333, 0.6667, 0.1847], ["C", 0.3333, 0.1667, 0.1847], ["C", 0.5, 0.5, 0.1847], ["C", 0.6667, 0.8333, 0.1847], ["C", 0.5, 1.0, 0.1847], ["C", 0.6667, 0.3333, 0.1847], ["C", 0.8333, 0.6667, 0.1847], ["C", 0.8333, 0.1667, 0.1847], ["Si", 1.0, 0.5, 0.2275], ["Si", 0.1667, 0.8333, 0.2275], ["Si", 0.0, 0.0, 0.2275], ["Si", 0.1667, 0.3333, 0.2275], ["Si", 0.3333, 0.6667, 0.2275], ["Si", 0.3333, 0.1667, 0.2275], ["Si", 0.5, 0.5, 0.2275], ["Si", 0.6667, 0.8333, 0.2275], ["Si", 0.5, 1.0, 0.2275], ["Si", 0.6667, 0.3333, 0.2275], ["Si", 0.8333, 0.6667, 0.2275], ["Si", 0.8333, 0.1667, 0.2275], ["C", 0.1667, 0.6667, 0.2417], ["C", 0.3333, 0.0, 0.2417], ["C", 0.1667, 0.1667, 0.2417], ["C", 0.3333, 0.5, 0.2417], ["C", 0.5, 0.8333, 0.2417], ["C", 0.5, 0.3333, 0.2417], ["C", 0.6667, 0.6667, 0.2417], ["C", 0.8333, 0.0, 0.2417], ["C", 0.6667, 0.1667, 0.2417], ["C", 0.8333, 0.5, 0.2417], ["C", 0.0, 0.8333, 0.2417], ["C", 0.0, 0.3333, 0.2417], ["H", 0.1667, 0.6667, 0.2659], ["H", 0.3333, 0.0, 0.2659], ["H", 0.1667, 0.1667, 0.2659], ["H", 0.3333, 0.5, 0.2659], ["H", 0.5, 0.8333, 0.2659], ["H", 0.5, 0.3333, 0.2659], ["H", 0.6667, 0.6667, 0.2659], ["H", 0.8333, 0.0, 0.2659], ["H", 0.6667, 0.1667, 0.2659], ["H", 0.8333, 0.5, 0.2659], ["H", 0.0, 0.8333, 0.2659], ["H", 0.0, 0.3333, 0.2659], ["Ta", 0.331, 0.5483, 0.7485], ["Be", 0.2141, 0.0953, 0.9453], ["Ta", 0.8239, 0.192, 0.7269], ["O", 0.8832, 0.2114, 0.7662], ["O", 0.4736, 0.3667, 0.9161], ["Ta", 0.2622, 0.5614, 0.8785], ["O", 0.5711, 0.0323, 0.7663], ["Be", 0.2044, 0.9352, 0.8957], ["Ta", 0.9941, 0.0197, 0.9097], ["N", 0.7706, 0.2449, 0.9137], ["O", 0.6977, 0.5283, 0.7388], ["O", 0.3506, 0.1826, 0.9642], ["O", 0.1412, 0.3447, 0.9632], ["N", 0.5193, 0.5097, 0.6608], ["N", 0.036, 0.2113, 0.9086], ["N", 0.4427, 0.2983, 0.7199], ["Ta", 0.9589, 0.8093, 0.6817], ["Be", 0.7411, 0.56, 0.9461], ["O", 0.0195, 0.6342, 0.8566], ["Be", 0.1693, 0.3705, 0.8359], ["O", 0.9855, 0.4568, 0.8064], ["Be", 0.2177, 0.0165, 0.6782], ["Be", 0.1036, 0.8916, 0.8213], ["O", 0.8602, 0.1866, 0.6548], ["Ta", 0.3795, 0.1193, 0.8382], ["N", 0.0951, 0.538, 0.9135], ["O", 0.5222, 0.0186, 0.655], ["Be", 0.0087, 0.2421, 0.6799], ["O", 0.1007, 0.9726, 0.7069], ["Be", 0.8522, 0.3242, 0.6652], ["N", 0.302, 0.4701, 0.7089], ["O", 0.565, 0.4334, 0.8197], ["N", 0.1615, 0.8459, 0.6622], ["O", 0.4923, 0.1697, 0.8799], ["Be", 0.5771, 0.5368, 0.7947], ["Be", 0.6762, 0.6747, 0.668], ["O", 0.081, 0.4237, 0.856], ["O", 0.9748, 0.9908, 0.867], ["Be", 0.7173, 0.8987, 0.6884], ["O", 0.136, 0.7689, 0.809], ["O", 0.9746, 0.1447, 0.7106], ["N", 0.3145, 0.1707, 0.6613], ["Be", 0.4594, 0.434, 0.8486], ["O", 0.3534, 0.2643, 0.8594], ["O", 0.7867, 0.9268, 0.9169], ["N", 0.5056, 0.9969, 0.9595], ["Be", 0.6229, 0.5054, 0.9017], ["N", 0.5372, 0.7265, 0.7409], ["O", 0.7788, 0.3903, 0.8542], ["Be", 0.3819, 0.2337, 0.8934], ["O", 0.0007, 0.9471, 0.8079], ["O", 0.0093, 0.503, 0.9655], ["Ta", 0.1048, 0.6214, 0.7795], ["N", 0.8184, 0.659, 0.6528], ["Be", 0.5599, 0.1407, 0.7875], ["O", 0.6641, 0.821, 0.6562], ["Be", 0.4624, 0.514, 0.9304], ["O", 0.535, 0.2541, 0.77], ["O", 0.613, 0.5184, 0.8687], ["Be", 0.0197, 0.5285, 0.6912], ["O", 0.7841, 0.5055, 0.9136], ["Be", 0.2547, 0.7788, 0.6825], ["Be", 0.1233, 0.1157, 0.7935], ["Be", 0.9638, 0.4639, 0.8415], ["O", 0.869, 0.6906, 0.9639], ["O", 0.2266, 0.0931, 0.9099], ["O", 0.3072, 0.6863, 0.9628], ["Be", 0.6987, 0.7822, 0.9347], ["Ta", 0.3725, 0.3534, 0.6844], ["O", 0.9455, 0.3492, 0.6966], ["Be", 0.8338, 0.8679, 0.7895], ["O", 0.3801, 0.5661, 0.91], ["O", 0.7484, 0.3288, 0.7297], ["N", 0.2196, 0.9441, 0.853], ["N", 0.838, 0.1686, 0.962], ["Be", 0.5356, 0.989, 0.6865], ["O", 0.3306, 0.477, 0.8466], ["Be", 0.1991, 0.7763, 0.8456], ["Ta", 0.4806, 0.8751, 0.7407], ["Be", 0.7295, 0.3536, 0.9316], ["O", 0.4557, 0.4644, 0.9649], ["O", 0.1519, 0.1451, 0.757], ["N", 0.027, 0.8109, 0.9105], ["Ta", 0.9896, 0.3188, 0.9343], ["O", 0.8756, 0.9013, 0.7538], ["Ta", 0.6712, 0.0315, 0.9353], ["Be", 0.8396, 0.5157, 0.7305], ["O", 0.1391, 0.4522, 0.7678], ["Be", 0.0114, 0.3237, 0.7878], ["O", 0.9774, 0.9631, 0.6551], ["O", 0.2878, 0.1379, 0.8016], ["Be", 0.6748, 0.459, 0.8452], ["N", 0.0416, 0.9984, 0.9571], ["O", 0.7582, 0.9561, 0.8076], ["O", 0.7097, 0.6938, 0.7879], ["Be", 0.0252, 0.828, 0.9489], ["O", 0.9685, 0.6064, 0.7538], ["N", 0.3207, 0.7474, 0.8642], ["Be", 0.4854, 0.3343, 0.9511], ["O", 0.7164, 0.352, 0.657], ["N", 0.4189, 0.4589, 0.773], ["O", 0.1762, 0.8401, 0.9641], ["Be", 0.2675, 0.5712, 0.6856], ["Be", 0.4088, 0.8774, 0.8886], ["O", 0.6557, 0.8437, 0.9623], ["O", 0.3326, 0.675, 0.6578], ["Be", 0.0304, 0.0483, 0.7305], ["Be", 0.3327, 0.8829, 0.946], ["O", 0.3885, 0.8959, 0.7044], ["Ta", 0.9217, 0.0692, 0.8342], ["O", 0.31, 0.8917, 0.9121], ["N", 0.3054, 0.7275, 0.7609], ["N", 0.7925, 0.1257, 0.8506], ["Ta", 0.6832, 0.1952, 0.8721], ["O", 0.6462, 0.6234, 0.9281], ["O", 0.1749, 0.63, 0.6999], ["N", 0.6687, 0.0034, 0.7086], ["O", 0.1576, 0.3247, 0.6591], ["N", 0.7752, 0.7824, 0.7005], ["Be", 0.827, 0.5217, 0.6662], ["Be", 0.1562, 0.6012, 0.948], ["Ta", 0.3632, 0.2648, 0.7601], ["Ta", 0.9794, 0.6233, 0.8975], ["N", 0.5512, 0.0998, 0.824], ["O", 0.9766, 0.4956, 0.6539], ["O", 0.9072, 0.5879, 0.6981], ["N", 0.6593, 0.3809, 0.9611], ["Be", 0.6107, 0.3438, 0.7376], ["Be", 0.6729, 0.0406, 0.8218], ["O", 0.5767, 0.9831, 0.8956], ["Ta", 0.7113, 0.715, 0.7422], ["N", 0.0748, 0.2329, 0.8131]]}, "structure_after_r2scan": {"lattice_angstrom": [[9.228, 5.328, 0.0], [-9.228, 5.328, 0.0], [0.0, 0.0, 44.27]], "sites_fractional": [["Si", 0.0003, 0.5011, 0.6165], ["Si", 0.1676, 0.8337, 0.6218], ["Si", 0.9959, 0.9908, 0.6186], ["Si", 0.1644, 0.3297, 0.6202], ["Si", 0.3346, 0.6662, 0.6204], ["Si", 0.3307, 0.1644, 0.6215], ["Si", 0.5034, 0.4981, 0.6206], ["Si", 0.6642, 0.8307, 0.6191], ["Si", 0.5039, 0.002, 0.6195], ["Si", 0.6727, 0.3325, 0.6193], ["Si", 0.8322, 0.6654, 0.6148], ["Si", 0.8375, 0.1654, 0.6175], ["C", 0.1689, 0.668, 0.6058], ["C", 0.3342, 1.0, 0.6064], ["C", 0.1636, 0.1631, 0.6059], ["C", 0.334, 0.4973, 0.6068], ["C", 0.4994, 0.8324, 0.6054], ["C", 0.5017, 0.3304, 0.6067], ["C", 0.6634, 0.6655, 0.6038], ["C", 0.8322, 0.9966, 0.6051], ["C", 0.6704, 0.1668, 0.6046], ["C", 0.8332, 0.4982, 0.6027], ["C", 0.0031, 0.8315, 0.6037], ["C", 0.0029, 0.3343, 0.6042], ["Si", 0.1674, 0.6677, 0.5626], ["Si", 0.333, 0.9999, 0.5632], ["Si", 0.166, 0.1658, 0.5628], ["Si", 0.3335, 0.4994, 0.5631], ["Si", 0.4997, 0.8329, 0.5626], ["Si", 0.5003, 0.3325, 0.5631], ["Si", 0.6649, 0.6661, 0.5618], ["Si", 0.8328, 0.9991, 0.5622], ["Si", 0.6671, 0.167, 0.5621], ["Si", 0.8329, 0.4991, 0.5611], ["Si", 0.0017, 0.8336, 0.5618], ["Si", 0.001, 0.3336, 0.5618], ["C", 0.1667, 0.5, 0.5481], ["C", 0.3333, 0.8333, 0.5481], ["C", 0.1667, 1.0, 0.5481], ["C", 0.3333, 0.3333, 0.5481], ["C", 0.5, 0.6667, 0.5481], ["C", 0.5, 0.1667, 0.5481], ["C", 0.6667, 0.5, 0.5481], ["C", 0.8333, 0.8333, 0.5481], ["C", 0.6667, 1.0, 0.5481], ["C", 0.8333, 0.3333, 0.5481], ["C", 0.0, 0.6667, 0.5481], ["C", 0.0, 0.1667, 0.5481], ["Si", 0.1667, 0.5, 0.5053], ["Si", 0.3333, 0.8333, 0.5053], ["Si", 0.1667, 1.0, 0.5053], ["Si", 0.3333, 0.3333, 0.5053], ["Si", 0.5, 0.6667, 0.5053], ["Si", 0.5, 0.1667, 0.5053], ["Si", 0.6667, 0.5, 0.5053], ["Si", 0.8333, 0.8333, 0.5053], ["Si", 0.6667, 1.0, 0.5053], ["Si", 0.8333, 0.3333, 0.5053], ["Si", 0.0, 0.6667, 0.5053], ["Si", 0.0, 0.1667, 0.5053], ["C", 0.1667, 0.6667, 0.491], ["C", 0.3333, 0.0, 0.491], ["C", 0.1667, 0.1667, 0.491], ["C", 0.3333, 0.5, 0.491], ["C", 0.5, 0.8333, 0.491], ["C", 0.5, 0.3333, 0.491], ["C", 0.6667, 0.6667, 0.491], ["C", 0.8333, 0.0, 0.491], ["C", 0.6667, 0.1667, 0.491], ["C", 0.8333, 0.5, 0.491], ["C", 0.0, 0.8333, 0.491], ["C", 0.0, 0.3333, 0.491], ["Si", 0.1667, 0.6667, 0.4484], ["Si", 0.3333, 0.0, 0.4484], ["Si", 0.1667, 0.1667, 0.4484], ["Si", 0.3333, 0.5, 0.4484], ["Si", 0.5, 0.8333, 0.4484], ["Si", 0.5, 0.3333, 0.4484], ["Si", 0.6667, 0.6667, 0.4484], ["Si", 0.8333, 0.0, 0.4484], ["Si", 0.6667, 0.1667, 0.4484], ["Si", 0.8333, 0.5, 0.4484], ["Si", 0.0, 0.8333, 0.4484], ["Si", 0.0, 0.3333, 0.4484], ["C", 1.0, 0.5, 0.4343], ["C", 0.1667, 0.8333, 0.4343], ["C", 0.0, 0.0, 0.4343], ["C", 0.1667, 0.3333, 0.4343], ["C", 0.3333, 0.6667, 0.4343], ["C", 0.3333, 0.1667, 0.4343], ["C", 0.5, 0.5, 0.4343], ["C", 0.6667, 0.8333, 0.4343], ["C", 0.5, 1.0, 0.4343], ["C", 0.6667, 0.3333, 0.4343], ["C", 0.8333, 0.6667, 0.4343], ["C", 0.8333, 0.1667, 0.4343], ["Si", 1.0, 0.5, 0.3915], ["Si", 0.1667, 0.8333, 0.3915], ["Si", 0.0, 0.0, 0.3915], ["Si", 0.1667, 0.3333, 0.3915], ["Si", 0.3333, 0.6667, 0.3915], ["Si", 0.3333, 0.1667, 0.3915], ["Si", 0.5, 0.5, 0.3915], ["Si", 0.6667, 0.8333, 0.3915], ["Si", 0.5, 1.0, 0.3915], ["Si", 0.6667, 0.3333, 0.3915], ["Si", 0.8333, 0.6667, 0.3915], ["Si", 0.8333, 0.1667, 0.3915], ["C", 0.1667, 0.6667, 0.3773], ["C", 0.3333, 0.0, 0.3773], ["C", 0.1667, 0.1667, 0.3773], ["C", 0.3333, 0.5, 0.3773], ["C", 0.5, 0.8333, 0.3773], ["C", 0.5, 0.3333, 0.3773], ["C", 0.6667, 0.6667, 0.3773], ["C", 0.8333, 0.0, 0.3773], ["C", 0.6667, 0.1667, 0.3773], ["C", 0.8333, 0.5, 0.3773], ["C", 0.0, 0.8333, 0.3773], ["C", 0.0, 0.3333, 0.3773], ["H", 0.1667, 0.6667, 0.3531], ["H", 0.3333, 0.0, 0.3531], ["H", 0.1667, 0.1667, 0.3531], ["H", 0.3333, 0.5, 0.3531], ["H", 0.5, 0.8333, 0.3531], ["H", 0.5, 0.3333, 0.3531], ["H", 0.6667, 0.6667, 0.3531], ["H", 0.8333, 0.0, 0.3531], ["H", 0.6667, 0.1667, 0.3531], ["H", 0.8333, 0.5, 0.3531], ["H", 0.0, 0.8333, 0.3531], ["H", 0.0, 0.3333, 0.3531], ["Si", 0.9986, 0.4994, 0.0021], ["Si", 0.1686, 0.8346, 0.0017], ["Si", 0.0065, 0.0007, 0.9962], ["Si", 0.1619, 0.3359, 0.9996], ["Si", 0.3288, 0.6716, 0.9994], ["Si", 0.3361, 0.1693, 0.0017], ["Si", 0.4901, 0.4949, 0.0004], ["Si", 0.6632, 0.8324, 0.9995], ["Si", 0.5029, 0.0027, 0.999], ["Si", 0.6664, 0.3412, 0.9988], ["Si", 0.8392, 0.6703, 0.001], ["Si", 0.833, 0.1659, 0.0003], ["C", 0.1648, 0.6675, 0.0154], ["C", 0.3357, 0.0016, 0.0143], ["C", 0.1667, 0.1693, 0.0128], ["C", 0.3289, 0.5039, 0.0135], ["C", 0.4988, 0.8341, 0.0138], ["C", 0.4995, 0.3351, 0.0154], ["C", 0.6648, 0.6648, 0.0122], ["C", 0.8349, 0.9975, 0.0125], ["C", 0.6669, 0.1708, 0.0131], ["C", 0.8336, 0.5021, 0.0147], ["C", 0.0027, 0.8372, 0.0144], ["C", 0.9972, 0.3321, 0.0153], ["Si", 0.1664, 0.6667, 0.0574], ["Si", 0.3343, 0.0002, 0.057], ["Si", 0.1658, 0.1668, 0.0563], ["Si", 0.3321, 0.5008, 0.0566], ["Si", 0.4996, 0.8333, 0.0566], ["Si", 0.5001, 0.3335, 0.0573], ["Si", 0.6661, 0.6661, 0.0563], ["Si", 0.8343, 0.9993, 0.056], ["Si", 0.6664, 0.1676, 0.0562], ["Si", 0.8331, 0.4999, 0.0571], ["Si", 0.0004, 0.8344, 0.0569], ["Si", 0.9993, 0.3327, 0.0573], ["C", 0.1667, 0.5, 0.071], ["C", 0.3333, 0.8333, 0.071], ["C", 0.1667, 1.0, 0.071], ["C", 0.3333, 0.3333, 0.071], ["C", 0.5, 0.6667, 0.071], ["C", 0.5, 0.1667, 0.071], ["C", 0.6667, 0.5, 0.071], ["C", 0.8333, 0.8333, 0.071], ["C", 0.6667, 1.0, 0.071], ["C", 0.8333, 0.3333, 0.071], ["C", 0.0, 0.6667, 0.071], ["C", 0.0, 0.1667, 0.071], ["Si", 0.1667, 0.5, 0.1138], ["Si", 0.3333, 0.8333, 0.1138], ["Si", 0.1667, 1.0, 0.1138], ["Si", 0.3333, 0.3333, 0.1138], ["Si", 0.5, 0.6667, 0.1138], ["Si", 0.5, 0.1667, 0.1138], ["Si", 0.6667, 0.5, 0.1138], ["Si", 0.8333, 0.8333, 0.1138], ["Si", 0.6667, 1.0, 0.1138], ["Si", 0.8333, 0.3333, 0.1138], ["Si", 0.0, 0.6667, 0.1138], ["Si", 0.0, 0.1667, 0.1138], ["C", 0.1667, 0.6667, 0.128], ["C", 0.3333, 0.0, 0.128], ["C", 0.1667, 0.1667, 0.128], ["C", 0.3333, 0.5, 0.128], ["C", 0.5, 0.8333, 0.128], ["C", 0.5, 0.3333, 0.128], ["C", 0.6667, 0.6667, 0.128], ["C", 0.8333, 0.0, 0.128], ["C", 0.6667, 0.1667, 0.128], ["C", 0.8333, 0.5, 0.128], ["C", 0.0, 0.8333, 0.128], ["C", 0.0, 0.3333, 0.128], ["Si", 0.1667, 0.6667, 0.1706], ["Si", 0.3333, 0.0, 0.1706], ["Si", 0.1667, 0.1667, 0.1706], ["Si", 0.3333, 0.5, 0.1706], ["Si", 0.5, 0.8333, 0.1706], ["Si", 0.5, 0.3333, 0.1706], ["Si", 0.6667, 0.6667, 0.1706], ["Si", 0.8333, 0.0, 0.1706], ["Si", 0.6667, 0.1667, 0.1706], ["Si", 0.8333, 0.5, 0.1706], ["Si", 0.0, 0.8333, 0.1706], ["Si", 0.0, 0.3333, 0.1706], ["C", 1.0, 0.5, 0.1847], ["C", 0.1667, 0.8333, 0.1847], ["C", 0.0, 0.0, 0.1847], ["C", 0.1667, 0.3333, 0.1847], ["C", 0.3333, 0.6667, 0.1847], ["C", 0.3333, 0.1667, 0.1847], ["C", 0.5, 0.5, 0.1847], ["C", 0.6667, 0.8333, 0.1847], ["C", 0.5, 1.0, 0.1847], ["C", 0.6667, 0.3333, 0.1847], ["C", 0.8333, 0.6667, 0.1847], ["C", 0.8333, 0.1667, 0.1847], ["Si", 1.0, 0.5, 0.2275], ["Si", 0.1667, 0.8333, 0.2275], ["Si", 0.0, 0.0, 0.2275], ["Si", 0.1667, 0.3333, 0.2275], ["Si", 0.3333, 0.6667, 0.2275], ["Si", 0.3333, 0.1667, 0.2275], ["Si", 0.5, 0.5, 0.2275], ["Si", 0.6667, 0.8333, 0.2275], ["Si", 0.5, 1.0, 0.2275], ["Si", 0.6667, 0.3333, 0.2275], ["Si", 0.8333, 0.6667, 0.2275], ["Si", 0.8333, 0.1667, 0.2275], ["C", 0.1667, 0.6667, 0.2417], ["C", 0.3333, 0.0, 0.2417], ["C", 0.1667, 0.1667, 0.2417], ["C", 0.3333, 0.5, 0.2417], ["C", 0.5, 0.8333, 0.2417], ["C", 0.5, 0.3333, 0.2417], ["C", 0.6667, 0.6667, 0.2417], ["C", 0.8333, 0.0, 0.2417], ["C", 0.6667, 0.1667, 0.2417], ["C", 0.8333, 0.5, 0.2417], ["C", 0.0, 0.8333, 0.2417], ["C", 0.0, 0.3333, 0.2417], ["H", 0.1667, 0.6667, 0.2659], ["H", 0.3333, 0.0, 0.2659], ["H", 0.1667, 0.1667, 0.2659], ["H", 0.3333, 0.5, 0.2659], ["H", 0.5, 0.8333, 0.2659], ["H", 0.5, 0.3333, 0.2659], ["H", 0.6667, 0.6667, 0.2659], ["H", 0.8333, 0.0, 0.2659], ["H", 0.6667, 0.1667, 0.2659], ["H", 0.8333, 0.5, 0.2659], ["H", 0.0, 0.8333, 0.2659], ["H", 0.0, 0.3333, 0.2659], ["Ta", 0.3282, 0.5331, 0.7478], ["Be", 0.2139, 0.0795, 0.9457], ["Ta", 0.8258, 0.183, 0.7264], ["O", 0.8802, 0.1972, 0.7658], ["O", 0.472, 0.3548, 0.916], ["Ta", 0.2587, 0.5457, 0.8781], ["O", 0.5624, 0.0112, 0.7679], ["Be", 0.203, 0.9193, 0.8964], ["Ta", 0.9954, 0.0124, 0.9101], ["N", 0.769, 0.2348, 0.913], ["O", 0.6967, 0.5126, 0.7384], ["O", 0.3497, 0.1754, 0.9642], ["O", 0.1383, 0.3395, 0.9628], ["N", 0.5192, 0.5021, 0.6606], ["N", 0.0385, 0.2047, 0.9079], ["N", 0.4409, 0.2838, 0.7201], ["Ta", 0.9548, 0.8015, 0.6828], ["Be", 0.7391, 0.55, 0.9457], ["O", 0.0171, 0.6194, 0.8564], ["Be", 0.1653, 0.3537, 0.8356], ["O", 0.9802, 0.4377, 0.8062], ["Be", 0.2178, 0.0087, 0.6769], ["Be", 0.1023, 0.8763, 0.8214], ["O", 0.8598, 0.184, 0.6545], ["Ta", 0.376, 0.1036, 0.839], ["N", 0.0937, 0.5246, 0.913], ["O", 0.5227, 0.015, 0.6552], ["Be", 0.0106, 0.2426, 0.6787], ["O", 0.1077, 0.9735, 0.7059], ["Be", 0.849, 0.3192, 0.6653], ["N", 0.2996, 0.4578, 0.708], ["O", 0.5519, 0.404, 0.82], ["N", 0.163, 0.8404, 0.6618], ["O", 0.4882, 0.1543, 0.88], ["Be", 0.5655, 0.513, 0.7959], ["Be", 0.6762, 0.6679, 0.6682], ["O", 0.0775, 0.4078, 0.8556], ["O", 0.9783, 0.9792, 0.8675], ["Be", 0.7139, 0.8863, 0.6893], ["O", 0.1356, 0.7541, 0.809], ["O", 0.9826, 0.1443, 0.7093], ["N", 0.3136, 0.1667, 0.6605], ["Be", 0.4513, 0.4142, 0.849], ["O", 0.3451, 0.2469, 0.8603], ["O", 0.7892, 0.9147, 0.9167], ["N", 0.5045, 0.9896, 0.9595], ["Be", 0.6202, 0.4931, 0.9011], ["N", 0.5303, 0.7126, 0.7393], ["O", 0.7751, 0.3748, 0.8537], ["Be", 0.379, 0.218, 0.8941], ["O", 0.9968, 0.9296, 0.8081], ["O", 0.0075, 0.4983, 0.9649], ["Ta", 0.1007, 0.6039, 0.7797], ["N", 0.82, 0.6565, 0.6528], ["Be", 0.5579, 0.125, 0.7881], ["O", 0.6629, 0.8135, 0.6565], ["Be", 0.4614, 0.5041, 0.9302], ["O", 0.5379, 0.2404, 0.77], ["O", 0.6082, 0.5033, 0.868], ["Be", 0.0188, 0.5223, 0.6908], ["O", 0.7801, 0.4936, 0.913], ["Be", 0.2552, 0.7696, 0.6815], ["Be", 0.1187, 0.0965, 0.7929], ["Be", 0.9601, 0.4479, 0.8413], ["O", 0.8647, 0.6831, 0.9635], ["O", 0.2263, 0.0775, 0.9103], ["O", 0.3059, 0.686, 0.9622], ["Be", 0.6994, 0.7723, 0.9347], ["Ta", 0.3763, 0.3454, 0.6843], ["O", 0.9459, 0.3443, 0.6962], ["Be", 0.8171, 0.8415, 0.7914], ["O", 0.3769, 0.5524, 0.9096], ["O", 0.7463, 0.3151, 0.7286], ["N", 0.2171, 0.9265, 0.8533], ["N", 0.8334, 0.161, 0.9615], ["Be", 0.5357, 0.9818, 0.6866], ["O", 0.3274, 0.4618, 0.8456], ["Be", 0.195, 0.7593, 0.8458], ["Ta", 0.4739, 0.8606, 0.7408], ["Be", 0.7255, 0.3414, 0.9311], ["O", 0.4545, 0.4573, 0.9646], ["O", 0.1532, 0.1339, 0.7564], ["N", 0.0256, 0.7956, 0.9105], ["Ta", 0.987, 0.3095, 0.9335], ["O", 0.8554, 0.8742, 0.7565], ["Ta", 0.667, 0.0195, 0.9359], ["Be", 0.8379, 0.504, 0.7301], ["O", 0.1374, 0.4376, 0.7678], ["Be", 0.0081, 0.3077, 0.7879], ["O", 0.9762, 0.9556, 0.6553], ["O", 0.2829, 0.1168, 0.8015], ["Be", 0.6675, 0.4387, 0.8451], ["N", 0.0403, 0.9896, 0.9569], ["O", 0.7515, 0.9347, 0.8091], ["O", 0.6953, 0.6679, 0.7896], ["Be", 0.0226, 0.8175, 0.949], ["O", 0.9669, 0.5898, 0.7535], ["N", 0.3182, 0.7315, 0.8642], ["Be", 0.4844, 0.3259, 0.9512], ["O", 0.715, 0.3486, 0.6567], ["N", 0.4185, 0.4451, 0.772], ["O", 0.175, 0.8365, 0.964], ["Be", 0.2653, 0.5603, 0.6846], ["Be", 0.4071, 0.8602, 0.8893], ["O", 0.6522, 0.8343, 0.9619], ["O", 0.3324, 0.6708, 0.6574], ["Be", 0.0596, 0.0679, 0.7262], ["Be", 0.329, 0.8621, 0.9468], ["O", 0.3885, 0.8854, 0.704], ["Ta", 0.9205, 0.0521, 0.8344], ["O", 0.3076, 0.8729, 0.9125], ["N", 0.2983, 0.7098, 0.7599], ["N", 0.7908, 0.1104, 0.8504], ["Ta", 0.6794, 0.1785, 0.8714], ["O", 0.6442, 0.6134, 0.9272], ["O", 0.1741, 0.6201, 0.6991], ["N", 0.6695, 0.9956, 0.7089], ["O", 0.1571, 0.3246, 0.6582], ["N", 0.7722, 0.7705, 0.7012], ["Be", 0.8273, 0.518, 0.6659], ["Be", 0.1547, 0.5886, 0.9476], ["Ta", 0.3657, 0.2498, 0.7607], ["Ta", 0.9764, 0.6092, 0.8973], ["N", 0.5486, 0.0852, 0.8249], ["O", 0.9745, 0.4911, 0.6536], ["O", 0.9068, 0.5817, 0.6981], ["N", 0.658, 0.3728, 0.9607], ["Be", 0.6104, 0.3303, 0.7375], ["Be", 0.6689, 0.02, 0.8226], ["O", 0.5753, 0.9683, 0.8959], ["Ta", 0.7019, 0.6963, 0.7437], ["N", 0.0715, 0.2154, 0.8126]]}, "definitions": "The barrier for holes is the channel's valence edge less the insulator's, and that for electrons is the insulator's conduction edge less the channel's. By our own rule, the glass's valence edge passes over one filled level for every 20 anions, which in oxides usually puts it 0.2 to 0.7 eV under the highest, and with nitrogen can put it further. Its conduction edge passes over up to as many empty levels that are spread over fewer than ten atoms.", "run_times": ["r²SCAN and HSE06 on the channel's crystal (8 atoms): 8 s on 16 vCPUs (Intel Xeon).", "melt, quench and vibrations of the glass with PET-MAD, 6 runs (129 atoms): 2,980 to 4,821 s each on 4 vCPUs (AMD EPYC).", "r²SCAN relaxation of the glass in the DFT code, 6 runs (129 atoms): 177 to 605 s each on 16 vCPUs (AMD EPYC, Intel Xeon).", "levels of the glass in the DFT code, once with HSE06 and twice with dielectric-dependent PBE0, 6 runs (129 atoms): 220 to 922 s each on 16 vCPUs (AMD EPYC, Intel Xeon).", "melt and quench of the insulator on the channel with PET-MAD, 10 runs (300 atoms): 934 to 1,247 s each on 16 vCPUs (AMD EPYC, Intel Xeon).", "r²SCAN relaxation of the stack in the DFT code, 10 runs (396 atoms): 188 to 365 s each on 16 vCPUs (AMD EPYC, Intel Xeon)."]}